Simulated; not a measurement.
{"formula": "VSb2O5", "space_group": "Pnma", "property": "a calculation that gave no result", "of": {"calculation": "the electrons' response", "settings": {"functional": "hse06"}}, "method": {"name": "the electrons' response in HSE06, for the crystal as relaxed in r²SCAN+U (U = 1 eV on V)", "program": "dft"}, "notes": ["The remaining notes are on the crystal's structure and ground state.", "r²SCAN+U can choose the wrong magnetic order, or give one to a crystal that really has none.", "A U can give moments to a compound with one d electron that really has none, as it does the metal SrVO₃, and VO₂, whose ions really pair."], "structure": {"cell": {"a": 5.511, "b": 17.935, "c": 4.875}, "sites": [["V", "4c", 0.1723, 0.25, 0.1208], ["Sb", "8d", 0.1777, 0.5891, 0.9678], ["O", "4c", 0.1586, 0.25, 0.7936], ["O", "8d", 0.0763, 0.6787, 0.7426], ["O", "8d", 0.1342, 0.0439, 0.1604]], "relaxed_in": "r²SCAN+U (U = 1 eV on V)", "starting_structure": "a measured one from the Crystallography Open Database"}, "ground_state": {"method": "r²SCAN+U", "program": "dft", "energy_above_hull_meV_per_atom": 15, "magnetic_order": "antiferromagnetic"}, "notes_on_the_results": {"notes": ["It was stopped before it finished."]}, "run_times": {"this_calculation": ["HSE06 single point, unfinished (64 atoms, 12 k-points, spin-polarised): 5.0 h on 16 vCPUs (AMD EPYC)."]}}